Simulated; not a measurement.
{"material": "amorphous SiO₂/largely crystalline HfO₂ with an oxide layer of 75% Na and 25% Mo", "family": "dipole layers between amorphous silica and largely crystalline hafnia", "design": {"dopant": "Na", "codopant": "Mo", "share": 25}, "added_cations_1e14_per_cm2": {"Mo": 1.81, "Na": 5.44}, "method": "Learned potentials made this structure. NEP89 quenched the two films, and PET-MAD relaxed them, and then, with every mass set to 25 u, melted the middle of the stack at 5000 K, held it at 3200 K for 4.5 ps, cooled it to 1400 K in 9 ps and then to 100 K, and relaxed it. r²SCAN at 500 eV (PAW, Γ point, dipole correction) then relaxed it for up to 12 steps, towards 0.12 eV/Å. Atoms tagged 0 stayed where the potentials put them, and those tagged 2 moved as one body. The undoped stacks' and crystalline oxides' values were calculated beforehand in the DFT code, with the same PAW files. A threshold shift is the vacuum step of a blank, which is the same stack with a layer of HfO₂, less this stack's.", "check_against_measurements": "This method missed its check: for six elements, differences between mean shifts were 0.32 V off, where 0.25 was allowed and predicting no change gives 0.44. That supports a large change's direction, and not its size. The other quantities are unchecked. No measured shift was compared for Mo. No measured shift was compared for Na.", "limits": "There is no silicon channel, gate metal or fixed charge, and the layer was put at the interface by hand. The potentials have no explicit long-range electrostatics. PET-MAD's energies favour large dipoles more than r²SCAN's do, so it probably exaggerates differences between layers. The slab's free faces can set its gap. The melt's height is fixed by an assumed volume for each oxide, which the added thickness mostly repeats.", "note": "This is one small glass. Its step scatters from glass to glass by 0.6 to 1.2 V, depending on the layer, so only the mean of many is a prediction. A state's shares are as the DFT code divides it among the atoms, and another division would give other shares.", "zero_of_the_shifts": "The blank only adds HfO₂ to HfO₂, which should shift nothing, yet its vacuum step lies 0.26 ± 0.05 V from that of the stack with no layer, for an unknown cause. So the zero of these shifts is unsure by about that much, and those from the blank were mostly more negative than the measured ones.", "threshold_shift_of_all_cells_V": {"mean": -1.388, "standard_error": 0.07, "cells": 127, "mean_from_the_stack_with_no_layer": -1.122}, "r2SCAN": {"vacuum_step_hafnia_less_silica_eV": 0.556, "slab_gap_eV": 2.885, "highest_filled_state_shares": {"O": 0.91, "Si": 0.0, "Hf": 0.05, "Na": 0.04, "Mo": 0.0}, "lowest_empty_state_shares": {"O": 0.39, "Si": 0.0, "Hf": 0.05, "Na": 0.01, "Mo": 0.55}, "threshold_shift_V": -1.33, "largest_force_left_eV_per_angstrom": 0.077, "dopants": {"Mo": {"effective_coordination_number": 3.91, "oxygen_bond_angstrom": 1.771, "share_of_its_oxygens_on_Si": 0.0, "share_of_its_oxygens_on_Hf": 0.38}, "Na": {"effective_coordination_number": 3.44, "oxygen_bond_angstrom": 2.338, "share_of_its_oxygens_on_Si": 0.39, "share_of_its_oxygens_on_Hf": 0.33}}, "Si_O_Si_bridges": 47, "oxygens_on_one_Si": 2, "O_O_bonds": 0}, "structure_from_the_learned_potentials": {"cell_angstrom": [10.5, 10.5, 29.0], "elements": "O O O O O O Si O O O O Si O Si O O O O O O Si Si O O O Si O O Si Si O O Si O O O Si Si O O O Si O Si O Si O O O O O Si Si Si O O Si Si O Si O Si O Si O O O Si O O O Si O O O Hf O O O Hf Hf Hf O O O Hf Hf O O O O O O O O O O O Hf O O Hf O Hf O Hf O O Hf Hf O O Hf O O Hf Hf Hf O O O O O Hf Hf Hf O O O O O O Hf O O O Hf Hf O O Hf Hf O O Na Na Mo Na O Na O Na O O Mo O O Na O O O", "tags": "10001101011011010100010001101011110100110100101110011000110110110010001012112222121121221212222111111221211221212112211222212111121221121112221211111111111111111", "positions_angstrom": [[0.037, 5.354, 12.481], [0.661, 9.747, 8.238], [6.392, 0.08, 5.974], [7.056, 6.276, 7.863], [9.097, 0.998, 11.833], [6.567, 4.414, 9.696], [3.548, 4.322, 8.485], [0.796, 0.169, 13.004], [1.014, 5.761, 5.615], [2.273, 8.674, 10.198], [6.532, 7.799, 13.349], [2.032, 4.522, 5.914], [3.781, 6.961, 11.649], [6.393, 9.277, 10.023], [0.21, 8.219, 6.12], [8.574, 2.054, 9.517], [8.786, 9.761, 6.963], [3.602, 5.415, 9.645], [6.623, 9.384, 8.388], [3.448, 2.837, 9.132], [7.683, 5.137, 8.794], [3.519, 8.514, 11.241], [4.848, 4.446, 7.516], [6.923, 8.059, 6.038], [3.56, 4.6, 5.262], [10.338, 5.933, 9.526], [4.94, 4.455, 11.727], [0.083, 6.417, 8.027], [1.662, 9.993, 9.48], [8.781, 2.547, 7.988], [7.115, 7.991, 10.712], [2.435, 4.62, 11.899], [1.647, 9.306, 13.438], [3.094, 9.403, 12.557], [0.452, 0.403, 5.86], [0.613, 2.701, 11.946], [10.4, 6.648, 6.417], [6.131, 1.59, 6.541], [0.569, 4.551, 10.018], [8.942, 7.477, 12.493], [1.228, 3.154, 5.465], [0.89, 4.26, 11.607], [7.602, 1.926, 7.1], [0.953, 1.858, 6.426], [0.256, 7.098, 10.547], [5.069, 4.354, 5.909], [8.756, 5.761, 9.806], [4.842, 9.2, 10.558], [7.061, 2.765, 11.615], [2.431, 1.623, 7.036], [10.278, 2.245, 7.48], [0.244, 1.116, 11.828], [7.887, 1.532, 10.878], [3.51, 1.493, 8.228], [5.62, 2.829, 5.589], [5.017, 1.381, 7.694], [7.348, 7.176, 12.176], [6.491, 4.291, 11.31], [8.871, 6.285, 5.93], [3.692, 5.388, 11.261], [0.866, 0.516, 10.454], [7.275, 6.494, 6.272], [7.253, 5.506, 12.057], [10.422, 6.965, 12.129], [2.263, 4.556, 7.526], [8.531, 4.134, 7.856], [6.908, 0.239, 10.655], [10.399, 9.663, 6.793], [6.222, 5.468, 5.517], [3.064, 0.186, 9.037], [0.95, 7.943, 12.845], [7.186, 9.444, 6.852], [2.429, 9.522, 18.005], [4.094, 10.242, 23.725], [0.686, 9.224, 19.826], [9.414, 8.162, 19.546], [9.331, 2.596, 21.724], [7.591, 7.802, 23.68], [7.596, 10.245, 23.728], [5.842, 3.843, 23.308], [5.811, 2.914, 19.622], [7.593, 1.185, 22.203], [7.63, 5.814, 16.235], [4.099, 1.469, 20.09], [4.092, 2.55, 23.675], [0.818, 0.207, 18.368], [4.097, 6.43, 22.202], [9.344, 0.066, 21.914], [9.859, 7.092, 17.917], [4.091, 4.993, 23.733], [9.376, 9.792, 18.125], [2.337, 2.589, 21.722], [0.597, 4.989, 23.738], [9.339, 7.843, 21.722], [5.846, 0.067, 21.91], [8.621, 10.337, 15.326], [0.563, 3.999, 19.902], [2.451, 1.52, 18.176], [2.319, 2.905, 19.608], [5.599, 6.809, 17.98], [0.639, 6.696, 20.106], [5.846, 9.095, 23.3], [5.839, 2.593, 21.72], [4.045, 5.449, 18.489], [7.592, 4.994, 23.737], [9.268, 2.986, 19.564], [0.349, 0.916, 16.444], [0.587, 2.547, 23.678], [9.341, 3.844, 23.312], [5.893, 8.077, 19.538], [5.845, 5.314, 21.918], [4.562, 2.486, 14.248], [7.594, 6.433, 22.208], [4.092, 6.694, 20.091], [7.647, 6.739, 19.789], [2.347, 9.092, 23.3], [0.597, 6.427, 22.205], [7.53, 0.199, 18.546], [4.05, 4.006, 19.928], [2.353, 7.839, 21.716], [7.586, 2.551, 23.68], [4.101, 7.8, 23.673], [9.345, 5.317, 21.925], [2.416, 8.126, 19.592], [4.093, 1.181, 22.2], [0.61, 5.522, 18.476], [8.76, 1.842, 17.771], [5.966, 9.484, 17.99], [2.31, 4.329, 18.063], [0.602, 7.798, 23.672], [7.666, 1.458, 20.104], [2.345, 5.311, 21.915], [9.344, 9.096, 23.305], [0.468, 1.478, 19.915], [5.702, 4.279, 18.022], [0.595, 10.238, 23.731], [7.439, 5.442, 18.072], [4.17, 0.274, 18.379], [5.868, 1.49, 18.23], [2.342, 0.063, 21.912], [0.592, 1.179, 22.205], [2.343, 3.843, 23.308], [9.38, 4.474, 18.101], [5.846, 7.842, 21.716], [10.247, 8.585, 16.1], [7.888, 9.774, 13.263], [5.473, 1.285, 15.089], [7.773, 4.238, 14.757], [7.618, 9.23, 19.916], [3.337, 8.589, 16.196], [4.163, 9.232, 19.786], [4.513, 0.95, 12.176], [5.9, 0.174, 13.807], [7.538, 3.976, 19.788], [9.2, 1.39, 15.94], [4.398, 0.365, 16.241], [1.711, 9.139, 14.978], [6.644, 7.636, 15.592], [2.424, 6.811, 18.043], [7.022, 1.994, 15.682], [9.448, 2.576, 14.725]]}, "structure_after_r2SCAN": {"cell_angstrom": [10.5, 10.5, 29.0], "elements": "O O O O O O Si O O O O Si O Si O O O O O O Si Si O O O Si O O Si Si O O Si O O O Si Si O O O Si O Si O Si O O O O O Si Si Si O O Si Si O Si O Si O Si O O O Si O O O Si O O O Hf O O O Hf Hf Hf O O O Hf Hf O O O O O O O O O O O Hf O O Hf O Hf O Hf O O Hf Hf O O Hf O O Hf Hf Hf O O O O O Hf Hf Hf O O O O O O Hf O O O Hf Hf O O Hf Hf O O Na Na Mo Na O Na O Na O O Mo O O Na O O O", "tags": "10001101011011010100010001101011110100110100101110011000110110110010001012112222121121221212222111111221211221212112211222212111121221121112221211111111111111111", "positions_angstrom": [[0.074, 5.401, 12.502], [0.661, 9.747, 8.238], [6.392, 0.08, 5.974], [7.056, 6.276, 7.863], [9.161, 1.04, 11.833], [6.571, 4.447, 9.712], [3.548, 4.322, 8.485], [0.87, 0.201, 12.996], [1.014, 5.761, 5.615], [2.3, 8.663, 10.17], [6.603, 7.921, 13.393], [2.032, 4.522, 5.914], [3.834, 7.0, 11.619], [6.445, 9.34, 10.03], [0.21, 8.219, 6.12], [8.61, 2.067, 9.518], [8.786, 9.761, 6.963], [3.603, 5.424, 9.634], [6.623, 9.384, 8.388], [3.448, 2.837, 9.132], [7.683, 5.137, 8.794], [3.57, 8.542, 11.192], [4.848, 4.446, 7.516], [6.923, 8.059, 6.038], [3.56, 4.6, 5.262], [10.34, 5.97, 9.542], [4.975, 4.506, 11.717], [0.083, 6.417, 8.027], [1.671, 9.987, 9.477], [8.781, 2.547, 7.988], [7.193, 8.084, 10.731], [2.466, 4.682, 11.907], [1.764, 9.354, 13.421], [3.17, 9.46, 12.492], [0.452, 0.403, 5.86], [0.684, 2.728, 11.886], [10.4, 6.648, 6.417], [6.131, 1.59, 6.541], [0.59, 4.605, 10.035], [8.999, 7.547, 12.529], [1.228, 3.154, 5.465], [0.929, 4.303, 11.617], [7.602, 1.926, 7.1], [0.953, 1.858, 6.426], [0.249, 7.143, 10.56], [5.069, 4.354, 5.909], [8.762, 5.782, 9.789], [4.886, 9.23, 10.518], [7.157, 2.853, 11.611], [2.431, 1.623, 7.036], [10.278, 2.245, 7.48], [0.302, 1.149, 11.817], [7.927, 1.58, 10.907], [3.51, 1.493, 8.228], [5.62, 2.829, 5.589], [5.017, 1.381, 7.694], [7.392, 7.286, 12.207], [6.536, 4.362, 11.344], [8.871, 6.285, 5.93], [3.731, 5.422, 11.254], [0.88, 0.506, 10.446], [7.275, 6.494, 6.272], [7.272, 5.629, 12.026], [10.468, 7.019, 12.157], [2.263, 4.556, 7.526], [8.531, 4.134, 7.856], [6.922, 0.322, 10.61], [10.399, 9.663, 6.793], [6.222, 5.468, 5.517], [3.064, 0.186, 9.037], [1.009, 8.0, 12.864], [7.186, 9.444, 6.852], [3.547, 10.085, 17.931], [5.249, 10.873, 23.652], [1.813, 9.822, 19.747], [10.507, 8.79, 19.549], [10.486, 3.226, 21.651], [8.746, 8.433, 23.607], [8.751, 10.875, 23.655], [6.997, 4.474, 23.235], [7.003, 3.54, 19.523], [8.748, 1.815, 22.13], [8.855, 6.501, 16.169], [5.233, 2.092, 20.0], [5.247, 3.18, 23.602], [1.938, 0.749, 18.275], [5.252, 7.06, 22.129], [10.499, 0.696, 21.841], [10.71, 7.494, 18.035], [5.246, 5.623, 23.66], [10.483, 10.339, 18.059], [3.492, 3.22, 21.649], [1.752, 5.62, 23.664], [10.494, 8.474, 21.649], [7.001, 0.697, 21.837], [9.492, 10.777, 15.397], [1.726, 4.605, 19.855], [3.556, 2.081, 18.098], [3.501, 3.475, 19.529], [6.748, 7.423, 17.906], [1.818, 7.312, 20.025], [7.001, 9.725, 23.227], [6.994, 3.223, 21.646], [5.23, 6.034, 18.42], [8.747, 5.624, 23.664], [10.447, 3.55, 19.49], [1.519, 1.305, 16.258], [1.742, 3.178, 23.605], [10.496, 4.474, 23.239], [7.002, 8.678, 19.483], [7.0, 5.944, 21.845], [5.279, 2.888, 14.129], [8.748, 7.063, 22.134], [5.236, 7.301, 20.004], [8.733, 7.352, 19.822], [3.502, 9.722, 23.227], [1.752, 7.057, 22.132], [8.63, 0.776, 18.463], [5.234, 4.608, 19.842], [3.508, 8.469, 21.642], [8.741, 3.181, 23.607], [5.256, 8.43, 23.6], [10.5, 5.948, 21.852], [3.544, 8.702, 19.517], [5.248, 1.811, 22.127], [1.777, 6.066, 18.446], [9.868, 2.376, 17.585], [7.074, 10.086, 17.952], [3.483, 4.895, 18.009], [1.757, 8.428, 23.599], [8.837, 2.083, 19.995], [3.5, 5.942, 21.842], [10.499, 9.726, 23.232], [1.585, 2.073, 19.802], [6.93, 4.92, 17.961], [1.75, 10.869, 23.658], [8.776, 6.116, 18.048], [5.294, 0.843, 18.315], [6.993, 2.091, 18.148], [3.497, 0.694, 21.838], [1.748, 1.81, 22.132], [3.498, 4.473, 23.235], [10.605, 4.94, 17.945], [7.001, 8.472, 21.642], [10.556, 8.639, 16.118], [8.459, 9.814, 13.515], [6.336, 1.774, 14.918], [8.911, 4.635, 14.957], [8.729, 9.855, 19.872], [3.86, 9.132, 16.002], [5.273, 9.838, 19.735], [4.837, 0.814, 12.378], [6.678, 0.582, 13.65], [8.76, 4.607, 19.68], [10.344, 1.749, 15.881], [5.389, 0.87, 16.184], [1.982, 9.215, 14.949], [7.066, 7.644, 15.617], [3.528, 7.381, 17.954], [7.837, 2.563, 15.423], [10.445, 2.936, 14.641]]}, "run_times": ["melt and quench of 2 cells with the learned potential PET-MAD, 64 runs (161 atoms): 1,928 to 7,036 s each on 4 vCPUs (AMD EPYC, Intel Xeon).", "r²SCAN relaxation, 127 runs (161 atoms): 103 to 718 s each on 16 vCPUs (AMD EPYC, Intel Xeon).", "HSE06 single point, 4 runs (161 atoms): 745 to 790 s each on 16 vCPUs (AMD EPYC, Intel Xeon)."]}